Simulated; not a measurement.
{"formula": "VC7O9N2H14S", "space_group": "P-1", "property": "a calculation that gave no result", "of": {"calculation": "magnetocrystalline anisotropy", "settings": {"functional": "r2SCAN", "self-consistent": false}}, "method": {"name": "magnetocrystalline anisotropy, for the crystal as relaxed in r²SCAN+rVV10", "program": "dft"}, "notes": ["The remaining notes are on the crystal's structure and ground state.", "Without a U, the gap in r²SCAN+rVV10 of a compound with moments on an open d shell can be several times too narrow.", "r²SCAN+rVV10 can choose the wrong magnetic order, or give one to a crystal that really has none."], "structure": {"cell": {"a": 6.119, "b": 8.553, "c": 12.003, "alpha": 76.92, "beta": 75.5, "gamma": 82.09}, "sites": [["N", "2i", 0.0301, 0.116, 0.0658], ["N", "2i", 0.0684, 0.45, 0.2986], ["H", "2i", 0.0655, 0.4906, 0.3732], ["H", "2i", 0.0971, 0.546, 0.7102], ["H", "2i", 0.0786, 0.9063, 0.7516], ["H", "2i", 0.0646, 0.8728, 0.1481], ["H", "2i", 0.0944, 0.2045, 0.3781], ["H", "2i", 0.1245, 0.7107, 0.8358], ["H", "2i", 0.1161, 0.2017, -0.0044], ["H", "2i", 0.1599, 0.5274, 0.2284], ["H", "2i", 0.2923, 0.3199, 0.1149], ["H", "2i", 0.2816, 0.7753, 0.9699], ["H", "2i", 0.2867, 0.9767, 0.8846], ["H", "2i", 0.3229, 0.9607, 0.0912], ["H", "2i", 0.3393, 0.1219, 0.1945], ["H", "2i", 0.3547, 0.2955, 0.318], ["V", "2i", 0.3625, 0.8089, 0.3873], ["C", "2i", 0.0031, 0.8161, 0.8257], ["C", "2i", 0.159, 0.9542, 0.0732], ["C", "2i", 0.1893, 0.2854, 0.3035], ["C", "2i", 0.1926, 0.8953, 0.9599], ["C", "2i", 0.2181, 0.228, 0.1894], ["C", "2i", 0.3849, 0.4757, 0.5005], ["C", "2i", 0.4263, 0.9599, 0.558], ["O", "2i", 0.1298, 0.8888, 0.3556], ["O", "2i", 0.1858, 0.3624, 0.9054], ["O", "2i", 0.2515, 0.5871, 0.4569], ["O", "2i", 0.3053, 0.856, 0.5535], ["O", "2i", 0.3423, 0.3344, 0.5441], ["O", "2i", 0.3796, 0.5252, 0.7265], ["O", "2i", 0.4107, 0.6098, 0.1259], ["O", "2i", 0.4408, 0.0046, 0.6486], ["O", "2i", 0.455, 0.2322, 0.7651], ["S", "2i", 0.4038, 0.3823, 0.8191]], "relaxed_in": "r²SCAN+rVV10", "starting_structure": "a measured one from the Crystallography Open Database"}, "ground_state": {"method": "r²SCAN+rVV10", "program": "dft", "energy_above_hull_meV_per_atom": 130, "magnetic_order": "antiferromagnetic"}, "notes_on_the_results": {"notes": ["The anisotropy is not settled, since second variation couldn't be solved, and self-consistent runs alone aren't made for an order of so low a symmetry. The finest k-mesh has 20 points, with a smearing of 0.05 eV."]}, "run_times": {"this_calculation": ["r²SCAN single point with force-theorem magnetic anisotropy, stopped by an error (68 atoms, 20 k-points, spin-polarised): 4.1 min on 16 vCPUs (AMD EPYC).", "r²SCAN single point (68 atoms, 20 k-points, spin-polarised): 66 s on 16 vCPUs (AMD EPYC).", "pymatgen, Ewald sums of magnetic dipoles: 1 s on 4 vCPUs (AMD EPYC).", "Together these used 83 vCPU-minutes."]}}